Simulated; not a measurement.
{"formula": "TiNb3O6", "space_group": "R-3", "property": "orbital make-up of the electronic states", "method": {"name": "r²SCAN+U (U = 1.4 eV on Ti), with Löwdin's projections of the states", "program": "our DFT code", "known_error": "In our tests on eleven compounds of Cr to Ni, VASP's U, which acts on other orbitals than our DFT code's, gave the d states 1 to 9 points more of the valence edge, in one made the lowest empty state another band's, and moved the d states' centre up by up to 0.4 eV and the anion's p down by up to 0.6 in the five where those were compared, while another choice of orbitals often changes a share by 10 to 60% of itself."}, "notes": ["Our DFT code projects the states on free atoms' orbitals, made orthogonal by Löwdin's method, and our own script averages over energy, so counts and shares are approximate.", "A shell's centre is the mean energy of the middle 80% of its filled states, over all its element's atoms, and its marks are the means around their 10% and 90% points. Its count includes its share of the bonds, so a formally empty shell has one too.", "What a shell has below the lowest energy that is counted, as in the 2s bands of N, O and F, is left out, so its count can be short.", "Energies are from the valence-band top, and states are counted down to −12 eV. A shell may have gaps between its marks, so its centre is a mean and needn't be a level. Weight in a distant band can pull a mark far out, and the centre too.", "The U lowers the filled states of the shell that it acts on and raises the empty ones, so these figures depend on its size.", "The shares of the highest filled and the lowest empty state are means over any states that are degenerate with them. Those within 0.3 eV can differ, since a flatter band nearby can outweigh that state.", "The rest of the states lies in shells that aren't named, such as most elements' outer s, or in no orbital, as between the atoms. Most metals' empty p shells aren't projected on, so their neighbours' counts and shares take in part of that weight.", "The remaining notes are on the crystal's structure and ground state.", "In our tests on oxides, the gap in r²SCAN with a U missed measured ones by 0.5 eV on average, and was about as often too wide as too narrow."], "structure": {"cell": {"a": 7.933, "c": 14.421}, "sites": [["Ti", "6c", 0, 0, 0.2266], ["Nb", "18f", 0.0215, 0.2169, 0.4223], ["O", "18f", 0.0271, 0.2063, 0.6732], ["O", "18f", 0.0768, 0.2377, 0.1666]], "relaxed_in": "r²SCAN+U (U = 1.4 eV on Ti)", "starting_structure": "a calculated one from the Materials Project"}, "values": {"filled_shells": {"Ti 3d": {"electrons_per_atom": 1.9, "centre_eV": -5.71, "lower_mark_eV": -7.0, "upper_mark_eV": -2.2}, "Nb 4d": {"electrons_per_atom": 3.3, "centre_eV": -3.06, "lower_mark_eV": -6.9, "upper_mark_eV": -0.4}, "O 2p": {"electrons_per_atom": 4.9, "centre_eV": -5.24, "lower_mark_eV": -7.0, "upper_mark_eV": -3.6}}, "shares_within_0.3_eV_of_the_valence_band_top_percent": {"Nb 4d": 75, "O 2p": 15, "Ti 3d": 5, "the rest": 5}, "shares_within_0.3_eV_of_the_conduction_band_bottom_percent": {"Ti 3d": 45, "Nb 4d": 40, "O 2p": 12, "the rest": 3}, "shares_of_the_highest_filled_state_percent": {"Nb 4d": 70, "O 2p": 13, "Ti 3d": 9, "the rest": 8}, "shares_of_the_lowest_empty_state_percent": {"Ti 3d": 46, "Nb 4d": 44, "O 2p": 8, "the rest": 2}}, "ground_state": {"method": "r²SCAN+U", "program": "our DFT code", "energy_above_hull_meV_per_atom": 0, "magnetic_order": "none"}, "run_times": {"this_property": ["Our DFT code, r²SCAN+U single point with density of states (20 atoms, 5×5×5 k-mesh, 9×9×9 k-mesh for the density of states): 33 s on 16 vCPUs (AMD EPYC)."]}}